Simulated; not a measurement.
{"formula": "La3Mg2Pd4", "space_group": "C2/m", "property": "plasma frequency and Fermi velocity", "method": {"name": "r²SCAN", "program": "The DFT code and BoltzTraP2 26.3.1", "known_error": "In our tests on 28 metals, its plasma frequencies missed the measured ones by 13% in the median and were mostly too high, most of all in the magnets Fe and FeSn, at 1.7 and 2.6 times the measured."}, "notes": ["BoltzTraP2 interpolated the bands from 2017 irreducible k-points. The sums over the Fermi surface are at 300 K, without spin–orbit coupling. The plasma frequency is Drude's, unscreened. All electrons are taken to have one mean free path λ, which isn't calculated. Correlations that make electrons heavier are left out."], "structure": {"cell": {"a": 12.352, "b": 4.237, "c": 9.174, "beta": 117.71}, "sites": [["La", "2a", 0, 0, 0], ["La", "4i", 0.3688, 0, 0.2918], ["Mg", "4i", 0.3228, 0, 0.6467], ["Pd", "4i", 0.0732, 0, 0.4171], ["Pd", "4i", 0.297, 0, 0.93]], "relaxed_in": "r²SCAN", "starting_structure": "a calculated one from the Alexandria database"}, "values": {"plasma_frequency_eV": 3.09, "rms_fermi_velocity_1e5_m_per_s": 3.73, "resistivity_times_mean_free_path_1e-16_ohm_m2": 21.1, "lowest_plasma_frequency_eV": 2.84, "highest_plasma_frequency_eV": 3.36, "resistivity_times_mean_free_path_along_best_axis_1e-16_ohm_m2": 17.5, "resistivity_times_mean_free_path_along_worst_axis_1e-16_ohm_m2": 27.2}, "ground_state": {"method": "r²SCAN", "program": "dft", "energy_above_hull_meV_per_atom": 35, "magnetic_order": "none"}, "notes_on_the_results": {"notes": ["The plasma frequency is 3.36 eV along b, 3.05 at 5° from c and 2.84 at 5° from the normal to the bc plane, with a root mean square of 3.09. On their own k-mesh, these sums have 0.62 states per eV and atom at the Fermi level.", "The resistivity times λ is 17.5 × 10⁻¹⁶ Ω m² along b, 20.6 at 14° from c and 27.2 at 14° from the normal to the bc plane, with a harmonic mean of 21.1."]}, "run_times": {"this_property": ["r²SCAN single point with band energies, 8 runs (9 atoms, 240 k-points): from 23 s (bands at 119 k-points) to 60 s (bands at 1,008 k-points) on 16 vCPUs (Intel Xeon), summing to 5.1 min.", "BoltzTraP2, band interpolation and Boltzmann transport, 4 runs (9 atoms, 6 bands): from 2 s (119 irreducible k-points) to 27 s (2,017 irreducible k-points) on 4 vCPUs (AMD EPYC), summing to 36 s.", "Together these used 84 vCPU-minutes."]}}